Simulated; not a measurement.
{"formula": "LaScIr2Ga2", "space_group": "P-3m1", "property": "orbital make-up of the electronic states", "method": {"name": "r²SCAN, with Löwdin's projections of the states", "program": "our DFT code", "known_error": "In our tests on 61 crystals, our DFT code and VASP agreed within 0.05 eV on a centre and 1 point on a share nine times in ten, but another choice of orbitals often changes a share by 10 to 60% of itself, and typically moves a centre by 0.1 eV, or by 0.3 for an early metal's d and 0.7 for a metal's p."}, "notes": ["Our DFT code projects the states on free atoms' orbitals, made orthogonal by Löwdin's method, and our own script averages over energy, so counts and shares are approximate.", "A shell's centre is the mean energy of the middle 80% of its filled states, over all its element's atoms, and its marks are the means around their 10% and 90% points. Its count includes its share of the bonds, so a formally empty shell has one too.", "Energies are from the Fermi level, and states are counted down to −12 eV, or −17 for La 5d, Sc 3d, Ga 4s and Ga 4p. A shell may have gaps between its marks, so its centre is a mean and needn't be a level. Weight in a distant band can pull a mark far out, and the centre too.", "Densities of states are of both spins, and are converged to about 5%, except beside narrow peaks and in dips. Those at the Fermi level are averaged over about 0.1 eV, so beside a steep edge they take in its tail.", "The rest of the states lies in shells that aren't named, such as most elements' outer s, or in no orbital, as between the atoms. Most metals' empty p shells aren't projected on, so their neighbours' counts and shares take in part of that weight.", "The d shells of La and Sc are wide enough to take in part of the neighbours' states, so their weight in the filled states and at the Fermi level can be too high.", "The f shell of La is empty in the free atom, so its count is mixed in from other states, and its weight in the filled states and at the Fermi level depends much on the projection.", "These states are calculated without spin–orbit coupling, which would split Ir 5d."], "caution": "The crystal's structure or ground state is in some doubt; see the notes after the results.", "values": {"filled_shells": {"La 5d": {"electrons_per_atom": 2.0, "centre_eV": -2.38, "lower_mark_eV": -6.0, "upper_mark_eV": -0.4}, "La 4f": {"electrons_per_atom": 0.2, "centre_eV": -1.56, "lower_mark_eV": -3.8, "upper_mark_eV": -0.2}, "Sc 3d": {"electrons_per_atom": 1.8, "centre_eV": -2.51, "lower_mark_eV": -6.2, "upper_mark_eV": -0.2}, "Ir 5d": {"electrons_per_atom": 8.1, "centre_eV": -2.47, "lower_mark_eV": -4.1, "upper_mark_eV": -1.3}, "Ga 4s": {"electrons_per_atom": 1.2, "centre_eV": -6.85, "lower_mark_eV": -8.5, "upper_mark_eV": -2.3}, "Ga 4p": {"electrons_per_atom": 2.2, "centre_eV": -3.0, "lower_mark_eV": -5.7, "upper_mark_eV": -0.3}}, "states_at_the_fermi_level_per_eV_per_atom": 0.74, "mean_states_per_eV_per_atom_in_ranges_from_the_fermi_level": {"−1.5 to 0 eV": 0.58, "−0.3 to 0 eV": 0.68, "0 to 0.3 eV": 0.65, "0 to 1.5 eV": 0.55}, "shares_at_the_fermi_level_percent": {"Ga 4p": 35, "Ir 5d": 22, "Sc 3d": 17, "La 5d": 14, "La 4f": 3, "Ga 4s": 2, "the rest": 7}, "states_at_the_fermi_level_per_eV_per_atom_of_its_element": {"La 5d": 0.6, "La 4f": 0.11, "Sc 3d": 0.76, "Ir 5d": 0.49, "Ga 4s": 0.043, "Ga 4p": 0.78}}, "structure": {"cell": {"a": 4.366, "c": 7.113}, "sites": [["La", "1a", 0, 0, 0], ["Sc", "1b", 0, 0, 0.5], ["Ir", "2d", "1/3", "2/3", 0.2995], ["Ga", "2d", "1/3", "2/3", 0.6942]], "relaxed_in": "r²SCAN", "starting_structure": "a calculated one from the Alexandria database"}, "ground_state": {"method": "r²SCAN", "program": "our DFT code", "energy_above_hull_meV_per_atom": 48, "magnetic_order": "none"}, "notes_on_the_results": {"notes": ["Within 1.5 eV of the Fermi level the density of states, per eV and atom and averaged over about 0.1 eV, is highest (0.94) at the lower end of that range. Within 1.5 eV of the Fermi level it is lowest (0.36) at −0.85 eV.", "The remaining notes are on the crystal's structure and ground state.", "Started from a learned potential's guess instead, DFT relaxes the crystal into another form, with space group P-3m1 and 19.64 Å³ per atom, which is 5 meV per atom lower."]}, "run_times": {"this_property": ["Our DFT code, r²SCAN single point with density of states (6 atoms, 405 k-points, 2,601-point k-mesh for the density of states): 32 s on 4 vCPUs (AMD EPYC)."]}}